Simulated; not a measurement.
{"series": "Knocking Si, kicked with any ligands of its own, off β-Si₃N₄(0001) with 6.0 NH₂ and 6.0 NH per nm², along the normal, after a modification (added HF)", "what_changes": "the coverage, and with it the site", "about": "These values are gathered from the members' own records, and the series may have further members that aren't given here. A pair of members is compared in the methods that have both. The methods disagree on it if two put it in opposite orders, each by more than any stated margin, and it's otherwise too close to tell if one is within that margin. Signs are counted likewise. A percentage is null where the mean size is within the margin. Agreement between methods doesn't show that they're right.", "quantities": [{"quantity": "the least kick that takes it off, in eV", "methods_and_checks": ["Molecular dynamics in r²SCAN in VASP, on few k-points, with each threshold found to within 3%. Where surfaces are compared, each has one site, chosen for its few bonds to the host, and beside a foreign atom if any is. It needn't be the easiest site. A group's atoms all get the same velocity, and the threshold for a recoil of just one of them could be quite different. A sample was searched again in other functionals. Three thresholds in r²SCAN were checked against electron-beam damage. A threshold's largest part is the energy to free an atom, which was checked by 24 elements' cohesive energies, without zero-point or spin–orbit terms. In r²SCAN those are a mean of 0.36 eV (6%) off, and the differences between elements 0.51 eV (25%), of which 94% have the right sign. The three thresholds meet the marks that were set beforehand, and those differences miss theirs, of 20%. Neither check has a surface of this sort, so it's unchecked."], "members": [{"member": "none: Si(NH₂) from atom 84, with 3 bonds to N", "note": "After a weaker kick it comes back while moving fast sideways, and might then bounce off.", "r²SCAN": 21.5}, {"member": "1 in the cell, or 0.7 per nm²: SiF(NH₂) from atom 102, with 2 bonds to N", "note": "SiF(NH)(NH₂) leaves. After a weaker kick it comes back while moving fast sideways, and might then bounce off. Its own record lists doubts.", "r²SCAN": 13.0}]}, {"quantity": "the frozen removal energy, in eV", "methods_and_checks": ["In VASP, on few k-points. The energy to take the kicked atoms far away with every atom frozen, theirs and the slab's, as single points on the r²SCAN structure. The slab and the free atoms are each neutral, and each the lowest that a few starting spins led to. The other methods start from r²SCAN's electronic states, and only rVV10 has long-range dispersion. Nothing relaxes, so it's more than a desorption energy. It can't be measured."], "members": [{"member": "none: Si(NH₂) from atom 84, with 3 bonds to N", "r²SCAN": 12.71, "r²SCAN+rVV10": 13.03, "PBEsol": 12.95, "RPBE": 11.32, "HSE06": 12.89}, {"member": "1 in the cell, or 0.7 per nm²: SiF(NH₂) from atom 102, with 2 bonds to N", "note": "Its own record lists doubts.", "r²SCAN": 8.57, "r²SCAN+rVV10": 8.86, "PBEsol": 8.73, "RPBE": 7.43, "HSE06": 8.52}], "agreement": {"margin": 0.1, "all methods": {"on_each_member's_sign": {"agree": 2, "disagree": 0}, "on_each_pair's_order": {"agree": 1, "disagree": 0}}, "r²SCAN+rVV10 against r²SCAN": {"on_each_member's_sign": {"agree": 2, "disagree": 0}, "on_each_pair's_order": {"agree": 1, "disagree": 0}, "mean_difference": 0.305, "mean_absolute_difference_as_percent_of_the_mean_size": 2.9, "mean_absolute_difference_in_changes_between_members_as_percent_of_their_mean_size": 0.7}, "PBEsol against r²SCAN": {"on_each_member's_sign": {"agree": 2, "disagree": 0}, "on_each_pair's_order": {"agree": 1, "disagree": 0}, "mean_difference": 0.2, "mean_absolute_difference_as_percent_of_the_mean_size": 1.9, "mean_absolute_difference_in_changes_between_members_as_percent_of_their_mean_size": 1.9}, "RPBE against r²SCAN": {"on_each_member's_sign": {"agree": 2, "disagree": 0}, "on_each_pair's_order": {"agree": 1, "disagree": 0}, "mean_difference": -1.27, "mean_absolute_difference_as_percent_of_the_mean_size": 11.9, "mean_absolute_difference_in_changes_between_members_as_percent_of_their_mean_size": 6.0}, "HSE06 against r²SCAN": {"on_each_member's_sign": {"agree": 2, "disagree": 0}, "on_each_pair's_order": {"agree": 1, "disagree": 0}, "mean_difference": 0.065, "mean_absolute_difference_as_percent_of_the_mean_size": 1.1, "mean_absolute_difference_in_changes_between_members_as_percent_of_their_mean_size": 5.6}}}]}